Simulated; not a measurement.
{"fragment": "SiH2I2", "formula": "SiH2I2", "face": "CsCl-type RuSi(110)", "about": "Part of a network of reactions for the thermal atomic layer deposition of RuSi on itself. The slab was cut from the crystal at rev-vdW-DF2's lattice (a = 2.931 Å), and is 6.3 Å thick, with its lowest 50% of atoms held and Ru and Si outermost. In rev-vdW-DF2 it had the lowest surface energy of 8 endings of 5 low-index faces that aren't polar, each in its smallest cell, at chemical potentials midway between those of the film's equilibria with its two neighbouring solids. In rev-vdW-DF2's tests of this slab with Cl, CO and an adatom, a finer k-mesh than the energies' moved an energy of adsorption by up to 0.03 eV (1.5%), a wider cell (where the site was the same) by 0.02 eV (1.1%), and more held layers by 0.04 eV (2.2%), where the percentages are of those energies' mean size. The film is taken to be this form of the crystal, though it may grow in another, or be amorphous.", "method": "Plane-wave PAW DFT. rev-vdW-DF2 made the structures and vibrations, from starts that learned potentials proposed, and r²SCAN+rVV10, optB88-vdW and RPBE are single points on those structures. optB88-vdW is close kin to rev-vdW-DF2, so their agreement shows little, and RPBE has no dispersion, so it binds large fragments too weakly. A star marks what is adsorbed. Each fragment is alone in its cell on a clean face, where a film that grows is crowded and rough. Energies are electronic, with no zero-point energy unless they say so. The slab is Ru32Si32, with its lowest 32 atoms held, in a cell of 0.97 nm² by 25 Å, with a dipole correction. Its k-mesh is 2×2 shifted for structures and 3×3 for energies, which are extrapolated from a Gaussian smearing of 0.2 eV. Each energy had a search for lower electronic states. rev-vdW-DF2's also tested for a magnet, and the other methods have spin only where it found one. Free molecules and solids were relaxed in rev-vdW-DF2 too, in cells and meshes of their own, and each method has one cutoff for them and the slab. Atoms count as bonded within 1.22 times the sum of their covalent radii plus 0.1 Å, and hollows of different stacking aren't told apart. Wavenumbers are with the slab held still, so by the reduced mass the stretch of a bond to one of its atoms is too low, by up to about half where that atom is much the lighter.", "search": "The learned potential PET-MAD relaxed 112 starts, which were made by bringing the free molecule down onto the face, and as that could put its centre on the slab, 48 more that were docked. It then tried 64 changes to the lowest. Another learned potential relaxed 144 more starts. DFT relaxed 2 of the proposed structures.", "known_errors": ["Against 9 binding energies of H, O and small molecules on Ru, Rh and Ir, derived from measurements, the mean absolute error was 0.33 eV (29% of the mean size) in rev-vdW-DF2, 0.49 (43%) in r²SCAN+rVV10, 0.33 (29%) in optB88-vdW and 0.29 (25%) in RPBE. In rev-vdW-DF2, all of them were too strong. RPBE's error is mostly that of NH₃ and two alkanes, which it binds too weakly or not at all. In rev-vdW-DF2, 7 differences between them of over 0.2 eV (0.61 on average) were 25% off, and 100% had the right sign. So rev-vdW-DF2 missed our pass mark (0.2 eV and 25%, with differences under 50% off and 85% right in sign). Trends between faces are barely tested. No measured case had a halogen, a precursor or a large ligand, or was on Mo or a compound.", "A random 75 early fragments were searched again, about three times as hard and from another seed. In rev-vdW-DF2 that found a state over 0.1 eV lower (3% of a mean formation energy) in 6 of them, by at most 0.8 eV. The larger ones among them had had about 50 to 65 starts on PET-MAD, where later ones have 112."], "first_starts_that_became_something_else_on_PET-MAD": {"SiHI2* + H*": 78, "SiI2* + 2 H*": 2}, "adsorption_energy_eV": {"reaction": "SiH2I2(g) → SiH2I2*", "rev-vdW-DF2": -1.89, "r²SCAN+rVV10": -2.08, "optB88-vdW": -1.72, "RPBE": -0.8, "range": "1.28 eV, 79% of their mean size (0.36 eV without RPBE)", "signs": "agree"}, "formation_energy_eV": {"reaction": "2 HI(g) + SiH4(g) → SiH2I2* + 2 H2(g)", "rev-vdW-DF2": -3.22, "r²SCAN+rVV10": -3.49, "optB88-vdW": -3.09, "RPBE": -2.02, "range": "1.47 eV, 50% of their mean size (0.40 eV without RPBE)", "signs": "agree"}, "desorption": {"about": "Whole, by detailed balance with an ideal gas, assuming that every collision sticks with no barrier, on 15 sites a nm². It may react sooner. The adsorbate's atoms vibrate harmonically on a rigid slab, with imaginary modes and those under 50 cm⁻¹ raised to that, which understates the entropy of what is loosely bound.", "°C": [200, 300, 400], "rev-vdW-DF2_zero_point_change_on_adsorbing_eV": -0.06, "free_energy_of_adsorption_at_10_Pa_eV": {"rev-vdW-DF2": [-0.61, -0.34, -0.08], "r²SCAN+rVV10": [-0.8, -0.54, -0.27], "optB88-vdW": [-0.44, -0.18, 0.09], "RPBE": [0.48, 0.75, 1.01]}, "log10_rate_constant_per_s": {"rev-vdW-DF2": [-2.8, 0.6, 3.0], "r²SCAN+rVV10": [-4.9, -1.1, 1.6], "optB88-vdW": [-1.1, 2.1, 4.2], "RPBE": [8.8, 10.2, 11.2], "range": [13.7, 11.3, 9.6], "range_without_RPBE": [3.8, 3.2, 2.6]}}, "in_rev-vdW-DF2": {"bonded": "Si to 2 Ru; H to 1 Ru (×2)", "bonds_to_the_slab_Å": {"Si2–Ru(s)": [2.41, 2.42], "H3–Ru(s)": [1.68], "H4–Ru(s)": [1.68]}, "own_bonds_Å": {"I1–Si2": 2.5, "Si2–H3": 1.85, "Si2–H4": 1.83, "Si2–I5": 2.5}, "bader_charge_e": 0.0, "bader_charges_e": {"I1": -0.44, "Si2": 1.41, "H3": -0.25, "H4": -0.27, "I5": -0.44}, "work_function_eV": {"clean": 5.14, "with_it": 5.12}, "d_band_centre_of_the_bonded_atoms_when_clean_eV": -1.33, "largest_move_of_a_slab_atom_Å": 0.19, "wavenumbers_cm-1": "23 33 33 64 79 119 233 335 364 376 383 641 731 1729 1747", "poses_and_their_eV_above_it_on_the_structures_mesh": [["Si to 2 Ru; H to 1 Ru (×2)", 0.0], ["I to 1 Ru (×2)", 0.84]], "structure_Å": "I1 0.00 0.00 3.51; Si2 -1.60 1.14 1.95; H3 -0.53 2.62 1.68; H4 -2.65 -0.34 1.69; I5 -3.19 2.27 3.50; Ru(s) -0.75 2.33 0.05; Ru(s) -2.45 -0.06 0.04"}, "run_times": ["a search for a fragment's poses with the learned potential PET-MAD (69 atoms): 579 s on 16 vCPUs (Intel Xeon).", "relaxations with a learned potential, and not DFT (69 atoms): 17 s on one shared H100.", "rev-vdW-DF2 relaxation of a slab, 3 runs (64 to 69 atoms): 22 to 51 s each on 16 vCPUs (AMD EPYC).", "rev-vdW-DF2 single point on a slab, with a search for lower electronic states, 3 runs (64 to 69 atoms): 13 to 270 s each on 16 vCPUs (AMD EPYC, Intel Xeon).", "r²SCAN+rVV10 single point on a slab, with a search for lower electronic states, 2 runs (64 to 69 atoms): 79 to 139 s each on 16 vCPUs (AMD EPYC, Intel Xeon).", "optB88-vdW single point on a slab, with a search for lower electronic states, 2 runs (64 to 69 atoms): 22 to 92 s each on 16 vCPUs (AMD EPYC, Intel Xeon).", "RPBE single point on a slab, with a search for lower electronic states, 2 runs (64 to 69 atoms): 19 to 58 s each on 16 vCPUs (AMD EPYC, Intel Xeon).", "rev-vdW-DF2 force constants of an adsorbate by finite differences in the DFT code (69 atoms): 240 s on 16 vCPUs (AMD EPYC)."]}